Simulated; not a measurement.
{"formula": "MnPt2Au", "space_group": "I4/mmm", "property": "relaxed structure and formation energy", "method": {"name": "r²SCAN", "program": "our DFT code", "known_error": "On magnetic metals in our tests, it missed measured formation enthalpies by 0.08 eV per atom and volumes by 2% on average. Its competing phases and elements may have used any of our builds. Put on one zero, their energies agreed within 0.13 meV per atom in nine of ten, but about one magnetic run in fifty ended in another state."}, "notes": ["A learned potential took the relaxation's first steps, and DFT finished it. No distortion of lower symmetry was looked for, except any that an order of spins or orbitals brings, so the crystal may be unstable against one.", "The values with spin–orbit coupling rest on a further run, with no atom moved and the spins started along c. All the others leave it out. In our tests on six compounds, our DFT code and VASP differed by 0.01 eV per atom on average in the coupling's effect on the formation energy.", "The hull is built from a list of measured and predicted phases of these elements, in the same method. Most of those were relaxed by a learned potential and then loosely by DFT, which in a few left the potential's cell as it was.", "In our tests the cohesive energies of 22 transition metals missed by 0.4 eV per atom on average, and a compound carries its elements' errors in proportion.", "The states at the Fermi level are averaged over about 0.1 eV.", "The formation energy is relative to antiferromagnetic δ-Mn (lower in r²SCAN than its usual form), fcc Pt and fcc Au.", "r²SCAN can give a metal moments that are too large, or that the real one lacks, and can choose the wrong order."], "structure": {"cell": {"a": 3.977, "c": 7.902}, "sites": [["Mn", "2a", 0, 0, 0], ["Pt", "4d", 0, 0.5, 0.25], ["Au", "2b", 0, 0, 0.5]], "relaxed_in": "r²SCAN", "before_relaxation": {"source": "a calculated one from the Alexandria database", "space_group": "I4/mmm", "cell": {"a": 3.994, "c": 7.956}, "sites": [["Mn", "2a", 0, 0, 0], ["Pt", "4d", 0, 0.5, 0.25], ["Au", "2b", 0, 0, 0.5]]}}, "values": {"formation_energy_eV_per_atom": -0.39, "energy_above_hull_meV_per_atom": 60, "cohesive_energy_eV_per_atom": 4.89, "band_gap_eV": 0.0, "states_at_fermi_level_per_eV_per_atom": 0.5, "unenhanced_sommerfeld_coefficient_mJ_per_K2_per_mol_of_atoms": 1.17, "density_g_per_cm3": 17.06, "volume_Å3_per_atom": 15.62, "magnetic_order": "antiferromagnetic", "kind_of_order_is_decided_in_this_method": true, "net_moment_μB_per_formula_unit": 0.0, "formation_energy_with_spin_orbit_eV_per_atom": -0.378, "band_gap_with_spin_orbit_eV": 0.0, "states_at_fermi_level_with_spin_orbit_per_eV_per_atom": 0.57, "dimensions_of_bonding": 3, "is_polar": false, "nearest_neighbours_Å": {"Mn–Pt": 2.8, "Pt–Au": 2.8}, "neighbours": {"Mn": "8 Pt at 2.80 Å and 4 Au at 2.81 Å [cuboctahedron]", "Pt": "4 Mn at 2.80 Å, 4 Au at 2.80 Å and 4 Pt at 2.81 Å [cuboctahedron]", "Au": "8 Pt at 2.80 Å and 4 Mn at 2.81 Å [cuboctahedron]"}, "shortest_distances_of_other_pairs_Å": {"Mn–Mn": 3.98, "Au–Au": 3.98}, "lowest_mixture_of_other_formulas": [{"formula": "Mn3Pt5", "space_group": "Cmmm", "share_of_atoms": 0.5, "formation_energy_eV_per_atom": -0.642, "structure_is_by_analogy": true}, {"formula": "MnPt3", "space_group": "Pm-3m", "share_of_atoms": 0.25, "formation_energy_eV_per_atom": -0.515, "structure_is_from": "the Materials Project"}, {"formula": "Au", "share_of_atoms": 0.25}], "energy_above_that_mixture_meV_per_atom": 60}, "notes_on_the_results": {"notes": ["Another structure of this formula, one built by analogy with a form of MnPd₂Au, in space group Fm-3m, lies 114 meV per atom above the crystal."]}, "run_times": {"relaxation_and_ground_state": ["The learned potential PET-OMat, first guess at the structure, which DFT may not use (4 atoms): 13 s on 4 vCPUs (AMD EPYC).", "Our DFT code, r²SCAN single point, 5 runs (spin-polarised): from 6 s (4 atoms, 128 k-points) to 41 s (8 atoms, 810 k-points) on 4 vCPUs (Intel Xeon), summing to 89 s.", "Our DFT code, r²SCAN single point (8 atoms, 300 k-points, spin-polarised, light settings): 11 s on 16 vCPUs (Intel Xeon).", "Our DFT code, r²SCAN relaxation (4 atoms, 600 k-points, spin-polarised, 5 steps): 21 s on 4 vCPUs (Intel Xeon).", "Our DFT code, r²SCAN relaxation, 2 runs (spin-polarised): 10 s (4 atoms, 3,456 k-points, 7 steps) and 10 s (8 atoms, 810 k-points, 5 steps) on 16 vCPUs (AMD EPYC).", "Our DFT code, r²SCAN single point with band energies (8 atoms, 810 k-points, bands at 178 k-points, spin-polarised): 19 s on 16 vCPUs (Intel Xeon).", "Our DFT code, r²SCAN single point with density of states (8 atoms, 144 k-points, 1,152-point k-mesh for the density of states, spin-polarised): 11 s on 16 vCPUs (Intel Xeon).", "Our DFT code, r²SCAN+SOC single point with density of states (8 atoms, 144 k-points, 1,152-point k-mesh for the density of states): 28 s on 16 vCPUs (Intel Xeon).", "Together these used 32 vCPU-minutes."]}}